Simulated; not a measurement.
{"formula": "Li3Ba2HgSb4", "space_group": "P-4m2", "property": "Bader charges", "method": {"name": "r²SCAN+rVV10, with Bader's analysis of the density", "program": "our DFT code", "known_error": "In our tests on over 100 crystals, our DFT code's and VASP's mean charges of an element differed by 0.01 e in the median, and by about 0.3 e at most, in perchlorates, where our DFT code's match a calculation with all the electrons."}, "notes": ["Sites are numbered by element in the order of the structure's list, and are given only where an element's atoms differ by 0.05 e or more.", "A Bader charge is not an oxidation state: in a salt it's usually smaller, and in an alloy it also counts how the atoms share the space.", "Our own script averages the atoms' charges, and gives any maximum of the density on a bond between two like atoms of a non-metal or metalloid to those atoms.", "Electrons between the atoms, as in an electride, count as an atom's unless the density has a maximum there.", "The values leave out spin–orbit coupling."], "structure": {"cell": {"a": 4.78, "c": 11.647}, "sites": [["Li", "1a", 0, 0, 0], ["Li", "2g", 0, 0.5, 0.3749], ["Ba", "2g", 0, 0.5, 0.7453], ["Hg", "1b", 0.5, 0.5, 0], ["Sb", "1c", 0.5, 0.5, 0.5], ["Sb", "1d", 0, 0, 0.5], ["Sb", "2g", 0, 0.5, 0.1423]], "relaxed_in": "r²SCAN+rVV10", "starting_structure": "a calculated one from the Alexandria database"}, "values": {"mean_charges_e": {"Li": 0.86, "Ba": 1.3, "Hg": -0.34, "Sb": -1.21}, "charges_of_unlike_sites_e": {"Sb1": -1.11, "Sb2": -1.1, "Sb3": -1.31}, "mean_basin_volumes_Å3": {"Li": 3.8, "Ba": 28.6, "Hg": 28.9, "Sb": 42.2}}, "ground_state": {"method": "r²SCAN+rVV10", "program": "our DFT code", "energy_above_hull_meV_per_atom": 0, "magnetic_order": "none"}, "run_times": {"this_property": ["Our DFT code, r²SCAN+rVV10 single point with Bader charges (10 atoms, 384 k-points): 33 s on 4 vCPUs (Intel Xeon)."]}}